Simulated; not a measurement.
{"formula": "HfZrNb2", "space_group": "Cmm2", "property": "optical response and colour of a metal", "method": {"name": "r²SCAN", "program": "dft", "known_error": "In our tests on 21 metals, its reflectance near 633 nm missed the measured one by 4 percentage points in the median, but by 19 to 28 in copper, TiN and AuAl₂, and in an earlier test by 38 in VN."}, "notes": ["The spectrum is that of independent particles, without local fields or spin–orbit coupling. The free electrons' damping isn't calculated, but taken as 0.1 eV. The transitions between bands are smeared by 0.1 eV, and their lifetimes, which would smooth peaks and dips, are left out.", "A reflectance is a flat surface's at normal incidence, and the colour is that of its mirror reflection in daylight. They and ε are means over polarisations. The film is free-standing and has that mean ε, and the sunlight is AM1.5G. The sphere is far smaller than the wavelength, and a value for a range is a mean over photon energy.", "The lowest plasmon is taken as the first energy at which ε₁ rises through zero with an ε₂ under 2, or under 5 if that zero is sharp. The strongest peak of energy loss can lie far higher. Over 8 eV ε₁ often grazes zero, so the plasmon can be many eV wide, and another zero could have counted. Its energy hasn't been tested against measurement."], "values": {"unscreened_plasma_energy_of_free_electrons_eV": 5.14, "least_unscreened_plasma_energy_over_polarisations_eV": 4.09, "polarisation_of_plasmon_and_onset": "along a", "lowest_plasmon_eV": 18.71, "interband_onset_eV": null, "reflectance_percent": {"450 nm": 47, "550 nm": 52, "633 nm": 65, "650 nm": 67}, "permittivity_at_633_nm": {"ε1": -8.9, "ε2": 13}, "interband_ε2": {"0.5 eV": 142, "0.75 eV": 81, "1 eV": 45, "1.25 eV": 30, "1.5 eV": 18, "2 eV": 12, "3 eV": 15, "5 eV": 13}, "plasmonic_quality_−ε1/ε2_at_633_nm": 0.68, "colour_CIELAB": {"L*": 78, "a*": 7, "b*": 7, "C*": 10}, "sunlight_absorbed_by_an_opaque_piece_percent": 31, "daylight_through_a_10_nm_film_percent": 33, "width_of_hyperbolic_range_eV": 0.0, "absorption_of_a_small_sphere_in_water_um2_per_um3": {"400 to 700 nm": 18, "700 to 1350 nm": 3.2}, "mean_interband_ε2_from_800_to_2500_nm": 56}, "structure": {"cell": {"a": 3.35, "b": 5.048, "c": 9.606}, "sites": [["Hf", "2a", 0, 0, 0], ["Zr", "2b", 0, 0.5, 0.2862], ["Nb", "2a", 0, 0, 0.5356], ["Nb", "2b", 0, 0.5, 0.7533]], "relaxed_in": "r²SCAN", "starting_structure": "a calculated one from the Materials Project"}, "ground_state": {"method": "r²SCAN", "program": "dft", "energy_above_hull_meV_per_atom": 115, "magnetic_order": "none"}, "notes_on_the_results": {"notes": ["The free electrons' plasma energy is 5.14 eV (5.9 along a, 5.3 along b and 4.1 along c). The plasmon is given for light polarised along a, where the crystal conducts best. That polarisation's ε₁ first rises through zero at 2.76 eV, but with an ε₂ of 15 that is too damped to count as a plasmon. The lowest zero that is sharp, or has little loss, is the plasmon at 18.71 eV.", "Up to 8 eV, the mean ε₂ of the transitions between bands has a local peak of 15 at 3.0 eV. For light polarised along a, the ε₂ of the transitions between bands is already over 1 at 0.3 eV, the lowest energy that is looked at, so no onset is given. A clear window, in which it stays under 1 just above the plasmon, is looked for only where the plasmon lies under 5 eV.", "At 633 nm, depending on the polarisation, it reflects 61% along a, 69% along b and 64% along c, a contrast of 7 points by the unrounded values.", "The absorption of a small sphere of it in water has no strong, clear peak between 0.5 and 5 eV, but rises to 40 μm² per μm³ by 5 eV. The sphere's plasmon needs ε₁ near −3.5 and a small ε₂.", "From 3.02 eV to 3.88 eV, ε₁ is negative for one polarisation and positive for another, and that is the widest of several such stretches. But to count as hyperbolic it has to be larger in size than ε₂ in both, and no such range is 0.05 eV wide. Within that stretch it comes nearest at 3.37 eV, where ε is −0.51 + 15i along a, 0.72 + 12i along b and −0.95 + 17i along c."]}, "run_times": {"this_property": ["r²SCAN single point with independent-particle optics (4 atoms, 784 k-points, 196-point k-mesh for the optics, 78 bands, k·p interpolation between the k-points): 91 s on 4 vCPUs (Intel Xeon)."]}}